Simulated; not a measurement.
{"formula": "Sr3Rh2Ga4", "space_group": "C2/m", "property": "plasma frequency and Fermi velocity", "method": {"name": "r²SCAN", "program": "The DFT code and BoltzTraP2 26.3.1", "known_error": "In our tests on 28 metals, its plasma frequencies missed the measured ones by 13% in the median and were mostly too high, most of all in the magnets Fe and FeSn, at 1.7 and 2.6 times the measured."}, "notes": ["BoltzTraP2 interpolated the bands from 2023 irreducible k-points. The sums over the Fermi surface are at 300 K, without spin–orbit coupling. The plasma frequency is Drude's, unscreened. All electrons are taken to have one mean free path λ, which isn't calculated. Correlations that make electrons heavier are left out."], "structure": {"cell": {"a": 11.565, "b": 4.439, "c": 8.596, "beta": 104.76}, "sites": [["Sr", "2a", 0, 0, 0], ["Sr", "4i", 0.389, 0, 0.3103], ["Rh", "4i", 0.3038, 0, 0.6428], ["Ga", "4i", 0.1236, 0, 0.4054], ["Ga", "4i", 0.2752, 0, 0.9233]], "relaxed_in": "r²SCAN", "starting_structure": "a calculated one from the Alexandria database"}, "values": {"plasma_frequency_eV": 2.79, "rms_fermi_velocity_1e5_m_per_s": 3.52, "resistivity_times_mean_free_path_1e-16_ohm_m2": 24.4, "lowest_plasma_frequency_eV": 1.57, "highest_plasma_frequency_eV": 3.43, "resistivity_times_mean_free_path_along_best_axis_1e-16_ohm_m2": 17.1, "resistivity_times_mean_free_path_along_worst_axis_1e-16_ohm_m2": 65.0}, "ground_state": {"method": "r²SCAN", "program": "dft", "energy_above_hull_meV_per_atom": 70, "magnetic_order": "none"}, "notes_on_the_results": {"notes": ["The plasma frequency is 3.43 eV at 16° from c, 3.02 along b and 1.57 at 16° from the normal to the bc plane, with a root mean square of 2.79. On their own k-mesh, these sums have 0.57 states per eV and atom at the Fermi level.", "The resistivity times λ is 17.1 × 10⁻¹⁶ Ω m² at 16° from c, 20.3 along b and 65.0 at 16° from the normal to the bc plane, with a harmonic mean of 24.4."]}, "run_times": {"this_property": ["r²SCAN single point with band energies, 7 runs (9 atoms, 240 k-points): from 11 s (bands at 121 k-points) to 43 s (bands at 2,023 k-points) on 16 vCPUs (AMD EPYC), summing to 2.8 min.", "BoltzTraP2, band interpolation and Boltzmann transport, 4 runs (9 atoms, 5 bands): from 3 s (121 irreducible k-points) to 18 s (2,023 irreducible k-points) on 4 vCPUs (AMD EPYC), summing to 29 s.", "Together these used 46 vCPU-minutes."]}}